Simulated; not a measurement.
{"formula": "MgInBr3", "space_group": "Pnma", "property": "large polarons", "method": {"name": "r²SCAN+rVV10, by Fröhlich's model and Feynman's solution of it, from the band masses, the Born charges and the vibrations at Γ, with the response to a field in r²SCAN", "program": "dft", "known_error": "In our tests on six simple semiconductors and halides, the electrons' coupling lay within 20% of the value that follows from measurements in five (listed by Devreese, arXiv:cond-mat/0004497) and was half of it in CuCl (whose measured phonon we took from memory), and holes, edges of d or f bands and compounds of Pb, Bi or Po weren't tested."}, "notes": ["Spin–orbit coupling is left out. Where an edge is made of the levels of In or Br, other than s levels, it can change that carrier's mass severalfold, and the other values change with the mass.", "Masses are in electron masses, at the polar phonons' energy from each band edge, and α is the Fröhlich coupling. The model leaves out short-range forces, which can trap a carrier whatever its α.", "Here k is in the reciprocal vectors of the cell that is given.", "The remaining notes are on the crystal's structure and ground state.", "The gap of a halide in r²SCAN+rVV10 is typically 25 to 35% too narrow, by our tests."], "values": {"electron_frohlich_coupling": 4.33, "electron_polaron_binding_meV": 79, "electron_polaron_mass_m_e": null, "hole_frohlich_coupling": 4.77, "hole_polaron_binding_meV": 87, "hole_polaron_mass_m_e": null, "mean_longitudinal_polar_phonon_meV": 17}, "structure": {"cell": {"a": 9.415, "b": 3.926, "c": 15.235}, "sites": [["Mg", "4c", 0.1612, 0.25, 0.0553], ["In", "4c", 0.4666, 0.25, 0.8248], ["Br", "4c", 0.0241, 0.25, 0.8982], ["Br", "4c", 0.1725, 0.25, 0.4977], ["Br", "4c", 0.2752, 0.25, 0.2108]], "relaxed_in": "r²SCAN+rVV10", "starting_structure": "a measured one from the Crystallography Open Database"}, "ground_state": {"method": "r²SCAN+rVV10", "program": "dft", "energy_above_hull_meV_per_atom": 4, "magnetic_order": "none"}, "notes_on_the_results": {"notes": ["ε∞ is 4.53 and ε₀ is 19.0, and 1/ε∞ − 1/ε₀, as a mean over directions, is 0.167. The longitudinal polar modes that screen most lie between 8 and 36 meV. One mean stands for them only roughly.", "Electrons, at a point near k = (0, 0.49, 0): the conductivity mass is 0.57, and α uses ⟨√m⟩² = 0.77, over 2 bands. Summed over the polar modes, α is 4.33, and with a mean phonon of 17 meV the length √(ħ/2mω) is 17.0 Å. The polaron is bound by 78.6 meV, and its mass is 5.7. With the band's anisotropy, the coupling is taken to add to the polaron's mass as α = 6.55 would in a round band. The bands' mixing, which is left out, would make the polaron heavier. By direction and band, the masses run from about 0.22 to 26 or more, so one mass stands for them only roughly. The polaron's mass counts as no value, since at so strong a coupling it rises steeply with any error in α, and the carrier may trap itself.", "Holes, at a point near k = (0.11, 0, 0): the conductivity mass is 0.84, and α uses ⟨√m⟩² = 0.94. Summed over the polar modes, α is 4.77, and with a mean phonon of 17 meV the length √(ħ/2mω) is 15.4 Å. The polaron is bound by 87.4 meV, and its mass is 4.3. With the band's anisotropy, the coupling is taken to add to the polaron's mass as α = 5.54 would in a round band. By direction and band, the masses run from about 0.45 to 2.2 or more, so one mass stands for them only roughly. The polaron's mass counts as no value, since at so strong a coupling it rises steeply with any error in α, and the carrier may trap itself. At 0.22 Å⁻¹ from this edge the band is still within 0.03 eV of it, where even the heaviest fitted mass would put it 0.08 eV away. So the band is flatter along that way than the model takes it to be, or has another valley there, and these carriers' values are rough."]}, "run_times": {"this_property": ["r²SCAN+rVV10 finite-difference Γ-point phonons with their ground state (20 atoms, 36 k-points): 2.1 min on 16 vCPUs (AMD EPYC).", "r²SCAN DFPT permittivity and Born charges with their ground state (20 atoms, 36 k-points, further k-points of its own for the field's response): 47 s on 16 vCPUs (AMD EPYC).", "r²SCAN+rVV10 single point with band energies, 2 runs (20 atoms, 20 k-points, bands at 99 k-points): 18 to 22 s each on 16 vCPUs (AMD EPYC).", "r²SCAN+rVV10 single point with band energies, 2 runs (20 atoms, 20 k-points, bands at 1 k-point): 12 s each on 4 vCPUs (AMD EPYC).", "Together these used 58 vCPU-minutes."]}}